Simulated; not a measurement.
{"formula": "NbMoCo6", "space_group": "Pmm2", "property": "magnetic ground state among collinear orders", "method": {"name": "r²SCAN", "program": "dft", "known_error": "On metals of V to Ni other than oxides and halides in our tests, it told rightly whether a magnet has a net moment or is an antiferromagnet in 82 of 96, made strong magnets' net moments 14% too large on average, and gave moments to 13 of 22 that have no magnetic order. Its competing phases and elements may have used any of our builds. Put on one zero, their energies agreed within 0.13 meV per atom in nine of ten, but about one magnetic run in fifty ended in another state."}, "notes": ["The moments are spins alone, and a site's is that within a sphere whose radius is about 0.4 of its atom's shortest bond.", "A label such as Co1 counts that element's sites, in the structure's order.", "r²SCAN puts the magnetic metals Cr, Fe and Co too low in energy beside many of their compounds, so one that has been made can seem unstable, most of all where that element is among its competing phases.", "Plain r²SCAN's moments in the antiferromagnetic metals that we tested were about right where the measured ones are large, but 1 to 2 μB too high where those are about 2 μB or less. Plain r²SCAN also gives moments, small or large, to many metals that have no magnetic order."], "caution": "Some of these results are doubtful; see the notes after them.", "structure": {"cell": {"a": 4.176, "b": 5.06, "c": 4.598}, "sites": [["Nb", "1a", 0, 0, 0], ["Mo", "1d", 0.5, 0.5, 0.2557], ["Co", "1b", 0, 0.5, 0.947], ["Co", "1c", 0.5, 0, 0.321], ["Co", "2g", 0, 0.2644, 0.4782], ["Co", "2h", 0.5, 0.2452, 0.7787]], "relaxed_in": "r²SCAN", "starting_structure": "a calculated one from the Open Quantum Materials Database"}, "values": {"magnetic_order": "antiferromagnetic", "kind_of_order_is_decided_in_this_method": true, "net_moment_μB_per_formula_unit": 0.0, "site_moments_μB": {"Nb": [0.1, -0.1], "Mo": [0.13, -0.13], "Co1": [1.42, -1.42], "Co2": [1.47, -1.47], "Co3": [1.69, -1.69], "Co4": [1.67, -1.67]}, "list_of_orders": [{"order": "the ground state's order (spins opposed in none of the Co3–Co3 pairs at 2.39 Å, none of the Co2–Co4 pairs at 2.44 Å, none of the Co1–Co3 pairs at 2.47 Å, none of the Co3–Co4 pairs at 2.50 Å and all of the Co1–Co3 pairs at 2.67 Å)", "energy_meV_per_magnetic_atom": -24}, {"order": "parallel spins", "energy_meV_per_magnetic_atom": 0}, {"order": "spins opposed in none of the Co3–Co3 pairs at 2.39 Å, none of the Co2–Co4 pairs at 2.44 Å, none of the Co1–Co3 pairs at 2.47 Å, half of the Co3–Co4 pairs at 2.50 Å and none of the Co1–Co3 pairs at 2.67 Å", "energy_meV_per_magnetic_atom": 30}, {"order": "spins opposed in all of the Co3–Co3 pairs at 2.39 Å, half of the Co2–Co4 pairs at 2.44 Å, half of the Co1–Co3 pairs at 2.47 Å, all of the Co3–Co4 pairs at 2.50 Å and half of the Co1–Co3 pairs at 2.67 Å (0.9 to 1.4 μB on Co)", "energy_meV_per_magnetic_atom": 49}]}, "ground_state": {"method": "r²SCAN", "program": "dft", "energy_above_hull_meV_per_atom": 84}, "notes_on_the_results": {"notes": ["By their coarse meshes of k-points, the list's energies can be several meV off.", "Spins are parallel out to 2.68 Å, and opposed in all of the Co1–Co3 pairs at 2.72 Å and in all of the Co2–Co4 pairs at 2.79 Å.", "This is the lowest state found from 36 collinear starts. The list's distances and energies, per Co, are from rougher runs with fewer k-points, on the structure relaxed from parallel spins. With the two compared states relaxed and with the full k-points, this state lies 37 meV per Co below parallel spins. The list leaves out further states, from +41 up."]}}